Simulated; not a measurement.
{"step": "CH3CH(CH3)O* → CH3C(CH3)O* + H*", "face": "C54-TiSi₂(131)", "about": "Part of a network of reactions for the thermal atomic layer deposition of TiSi2 on itself. The slab was cut from the crystal at rev-vdW-DF2's lattice (a = 4.805, b = 8.267, c = 8.541 Å), and is 7.5 Å thick, with its lowest 50% of atoms held and Si and Ti outermost. In rev-vdW-DF2 its surface energy is 10% above that of the lowest face that was tried, (111), at chemical potentials midway between those of the film's equilibria with its two neighbouring solids. In rev-vdW-DF2's tests of this slab with Cl, CO and an adatom, a finer k-mesh than the energies' moved an energy of adsorption by up to 0.01 eV (0.8%), a wider cell (where the site was the same) by 0.008 eV (0.5%), and more held layers by 0.01 eV (0.7%), where the percentages are of those energies' mean size. By rev-vdW-DF2's static energies this ending would take up more Si even at the film's Si-poor limit, so a lone fragment here binds to a face that would probably be partly covered. The film is taken to be this form of the crystal, though it may grow in another, or be amorphous.", "method": "Plane-wave PAW DFT in our DFT code. rev-vdW-DF2 made the structures and vibrations, from starts that learned potentials proposed, and r²SCAN+rVV10, optB88-vdW and RPBE are single points on those structures. optB88-vdW is close kin to rev-vdW-DF2, so their agreement shows little, and RPBE has no dispersion, so it binds large fragments too weakly. A star marks what is adsorbed. Each fragment is alone in its cell on a clean face, where a film that grows is crowded and rough. Energies are electronic, with no zero-point energy unless they say so. The slab is Ti24Si48, with its lowest 36 atoms held, in a cell of 1.11 nm² by 25 Å, with a dipole correction. Its k-mesh is 2×2 shifted for structures and 3×3 shifted for energies, which are extrapolated from a Gaussian smearing of 0.2 eV. Each energy had a search for lower electronic states. rev-vdW-DF2's also tested for a magnet, and the other methods have spin only where it found one. Wavenumbers are with the slab held still, so by the reduced mass the stretch of a bond to one of its atoms is too low, by up to about half where that atom is much the lighter. Reactants and products are each at their lowest found, and apart, from runs that aren't among those timed here. Atoms count as bonded within 1.22 times the sum of their covalent radii plus 0.1 Å, and hollows of different stacking aren't told apart.", "search": "The learned potential PET-MAD began 18 scans and 40 guesses with the bonds half made, and refined the lowest, which it also tried at 24 other places. Another learned potential climbed from 32 copies of the lowest tops. DFT tried 4 of the lowest paths, and a lower one may exist. Moves between sites and conformers are taken to be faster than the step. One calculator jumped between all these structures, which is the likely cause of any warning on its trajectory's energy.", "known_errors": ["Against 15 barriers of small molecules on Ru, Rh, Ir and NiAl, derived from measurements (three are those of functionals that match molecular beams, one of them RPBE), the mean absolute error was 0.41 eV (46% of the mean size) in rev-vdW-DF2, 0.50 (55%) in r²SCAN+rVV10, 0.35 (39%) in optB88-vdW and 0.16 (18%) in RPBE. On average rev-vdW-DF2 put the 7 from the gas 0.56 eV (77%) too low, the 5 splittings on the surface 0.29 eV (31%) too low and the 3 recombinations 0.28 eV (22%) too high. In rev-vdW-DF2, 29 differences between them of over 0.2 eV (0.87 on average) were 58% off, and 86% had the right sign. So rev-vdW-DF2 missed our pass mark (0.2 eV and 25%, with differences under 50% off and 85% right in sign). RPBE met it. Trends between faces are barely tested. No measured case had a halogen, a precursor or a large ligand, or was on Mo or a silicide.", "A random 162 steps were searched again on PET-MAD alone, about three times as hard and from another seed. In rev-vdW-DF2 its top was over 0.1 eV lower (about 14% of a typical barrier) in 24, and that much higher in 11. Only 10 of the lower ones were converged saddles that lead to the products, and those were at most 0.5 eV lower.", "As a test of the program alone, VASP made r²SCAN+rVV10 single points on the same structures for 1099 steps of smaller fragments without spin. Its barriers differed from our DFT code's by a mean 0.004 eV (0.6% of their mean size), and by at most 0.03."], "outcome": "The top is a saddle that was converged on DFT's forces, with a negative curvature along its mode. DFT relaxations from its two sides gave the structures before and after it. Those could stop at 0.05 eV/Å, so either may be a shelf and no true minimum.", "top_above_the_reactants_eV": {"rev-vdW-DF2": 1.1, "r²SCAN+rVV10": 1.12, "optB88-vdW": 1.14, "RPBE": 1.25, "range": "0.15 eV, 13% of their mean size (0.04 eV without RPBE)"}, "reaction_energy_eV": {"rev-vdW-DF2": 0.44, "r²SCAN+rVV10": 0.49, "optB88-vdW": 0.48, "RPBE": 0.81, "range": "0.37 eV, 67% of their mean size (0.05 eV without RPBE)", "signs": "agree"}, "rates": {"about": "By transition-state theory, at kT/h over the highest in free energy of the top and the two sides, with no tunnelling, diffusion or count of equivalent paths. Where two fragments meet, a constant is per site, and is to be multiplied by both coverages. The adsorbate's atoms vibrate harmonically on a rigid slab, with imaginary modes and those under 50 cm⁻¹ raised to that, which understates the entropy of what is loosely bound.", "°C": [200, 300, 400], "forward": {"rev-vdW-DF2_zero_point_change_to_the_top_eV": -0.18, "rev-vdW-DF2_prefactor_over_the_top_at_300_°C_per_s": "5.2e+12", "log10_rate_constant_per_s": {"rev-vdW-DF2": [2.9, 4.7, 5.9], "r²SCAN+rVV10": [2.7, 4.5, 5.8], "optB88-vdW": [2.5, 4.3, 5.6], "RPBE": [1.3, 3.4, 4.8], "range": [1.6, 1.3, 1.1], "range_without_RPBE": [0.4, 0.4, 0.3]}}, "backward": {"rev-vdW-DF2_zero_point_change_to_the_top_eV": -0.02, "rev-vdW-DF2_prefactor_over_the_top_at_300_°C_per_s": "6.2e+13", "log10_rate_constant_per_s": {"rev-vdW-DF2": [6.9, 8.2, 9.1], "r²SCAN+rVV10": [7.2, 8.4, 9.3], "optB88-vdW": [6.9, 8.1, 9.0], "RPBE": [9.2, 10.1, 10.7], "range": [2.3, 2.0, 1.7], "range_without_RPBE": [0.3, 0.3, 0.3]}}}, "in_rev-vdW-DF2": {"apart": {"CH3CH(CH3)O*": "O to 1 Ti", "CH3C(CH3)O*": "C to 1 Si; O to 1 Ti", "H*": "H to 2 Ti"}, "along_the_path": {"before": {"eV_against_the_top_on_the_structures_mesh": -1.07, "parting_C5–H6_Å": 1.11, "bonded": "O to 1 Ti"}, "top": {"eV_against_the_top_on_the_structures_mesh": 0.0, "parting_C5–H6_Å": 1.9, "bonded": "H to 1 Si; O to 1 Ti"}, "after": {"eV_against_the_top_on_the_structures_mesh": -0.08, "parting_C5–H6_Å": 2.96, "bonded": "H to 1 Si; O to 1 Ti"}}, "at_the_top": {"bonds_to_the_slab_Å": {"H6–Si(s)": [1.56], "O11–Ti(s)": [1.93]}, "own_bonds_Å": {"C1–C5": 1.49, "C5–C7": 1.49, "C5–O11": 1.28}, "bader_charge_e": -0.76, "bader_charges_e": {"C1": 0.02, "C5": 0.75, "C7": 0.02, "O11": -1.19}, "work_function_eV": {"clean": 4.38, "with_it": 3.68}, "d_band_centre_of_the_bonded_atoms_when_clean_eV": 0.95, "largest_move_of_a_slab_atom_Å": 0.13, "wavenumbers_cm-1": "242i 52 100 117 125 159 167 168 286 451 491 624 685 821 882 948 1023 1045 1232 1331 1340 1356 1396 1416 1423 1433 1658 2889 2908 2940 2977 3034 3042", "structure_Å": "C1 0.00 0.00 3.24; H2 0.66 -0.66 3.84; H3 -0.85 0.32 3.86; H4 -0.36 -0.60 2.39; C5 0.80 1.16 2.74; H6 -0.55 1.69 1.51; C7 0.84 2.47 3.45; H8 -0.14 2.72 3.88; H9 1.18 3.26 2.77; H10 1.57 2.40 4.29; O11 1.73 0.90 1.89; Si(s) -0.44 1.89 -0.04; Ti(s) 2.21 0.79 0.03"}}, "run_times": ["a search for a fragment's poses with the learned potential PET-MAD (83 atoms): 411 s on 16 vCPUs (AMD EPYC).", "a search for a step's saddles with the learned potential PET-MAD (83 atoms): 760 s on 16 vCPUs (AMD EPYC).", "rev-vdW-DF2 search for a saddle and its ends in our DFT code, with the learned potential PET-MAD choosing the steps, 2 runs (83 atoms): 352 to 884 s each on 16 vCPUs (AMD EPYC).", "rev-vdW-DF2 relaxation of a slab in our DFT code (72 atoms): 31 s on 16 vCPUs (AMD EPYC).", "rev-vdW-DF2 single point on a slab in our DFT code, with a search for lower electronic states, 3 runs (72 to 83 atoms): 14 to 425 s each on 16 vCPUs (AMD EPYC, Intel Xeon).", "r²SCAN+rVV10 single point on a slab in our DFT code, with a search for lower electronic states, 2 runs (72 to 83 atoms): 104 to 219 s each on 16 vCPUs (AMD EPYC, Intel Xeon).", "optB88-vdW single point on a slab in our DFT code, with a search for lower electronic states, 2 runs (72 to 83 atoms): 31 to 70 s each on 16 vCPUs (AMD EPYC, Intel Xeon).", "RPBE single point on a slab in our DFT code, with a search for lower electronic states, 2 runs (72 to 83 atoms): 40 to 44 s each on 16 vCPUs (AMD EPYC, Intel Xeon).", "searches for saddles and their ends with a learned potential, and not DFT (83 atoms): 39 s on one shared H100.", "rev-vdW-DF2 force constants of an adsorbate by finite differences in our DFT code, 2 runs (83 atoms): 695 to 815 s each on 16 vCPUs (Intel Xeon)."]}